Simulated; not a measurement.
{"formula": "KFeCr2O7(O2)", "space_group": "P2_1/m", "property": "band gap", "method": {"name": "HSE06, without phonons or spin–orbit coupling", "program": "dft", "known_error": "In our tests on 44 magnetic insulators of 3d metals, HSE06 missed the measured gap, mostly an edge of absorption, by 0.7 eV on average, and was usually too wide."}, "notes": ["The least direct gap is taken within one spin.", "Coordinates of k are in the reciprocal axes of the conventional cell.", "The remaining notes are on the crystal's structure and ground state.", "r²SCAN+U can choose the wrong magnetic order, or give one to a crystal that really has none."], "caution": "The crystal's structure or ground state is in some doubt; see the notes after the results.", "values": {"band_gap_eV": 1.43, "gap_type": "indirect, but nearly direct", "valence_top_at": "zone-boundary point k = (0.5, 0, 0)", "conduction_bottom_at": "zone-boundary point k = (0, 0, 0.5)", "least_direct_gap_eV": 1.45, "least_direct_gap_at": "zone-boundary point k = (0, 0, 0.5)", "sizes_of_the_largest_moments_within_atomic_spheres_μB": {"Fe": 3.96, "O": 0.16}}, "structure": {"cell": {"a": 7.5, "b": 5.463, "c": 9.562, "beta": 93.09}, "sites": [["K", "2e", 0.018, 0.25, 0.2075], ["Fe", "2e", 0.525, 0.25, 0.2481], ["Cr", "2e", 0.2085, 0.25, 0.6187], ["Cr", "2e", 0.714, 0.25, 0.9017], ["O", "2e", -0.0022, 0.25, 0.6118], ["O", "2e", 0.2614, 0.25, 0.442], ["O", "2e", 0.4453, 0.25, 0.4385], ["O", "2e", 0.6271, 0.25, 0.0551], ["O", "2e", 0.928, 0.25, 0.9234], ["O", "4f", 0.2856, 0.4996, 0.6975], ["O", "4f", 0.3469, 0.5007, 0.1871]], "relaxed_in": "r²SCAN+U (U = 2.5 eV on Fe and 1 eV on Cr)", "starting_structure": "a calculated one from the Alexandria database"}, "ground_state": {"method": "r²SCAN+U", "program": "dft", "energy_above_hull_meV_per_atom": 91, "band_gap_eV": 0.72, "magnetic_order": "ferromagnetic", "kind_of_order_is_decided_in_this_method": false}, "notes_on_the_results": {"notes": ["Both edges belong to the minority spin.", "The remaining notes are on the crystal's structure and ground state.", "The magnetic order is undecided, since the lowest states are too close to rank with confidence.", "The gap depends on the order: in r²SCAN+U and on the same k-points, another state, with opposed spins and no net moment, has a gap that is 0.10 eV wider."]}, "run_times": {"this_property": ["HSE06 single point with band energies (26 atoms, 18 k-points, bands at 7 k-points, spin-polarised): 84 s on 16 vCPUs (Intel Xeon)."]}}